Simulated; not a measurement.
{"formula": "Mg2HgS3", "space_group": "Fdd2", "property": "dielectric response", "method": {"name": "r²SCAN perturbation theory, at 0 K", "program": "dft", "known_error": "In our tests against measurements, in r²SCAN, electronic permittivities of main-group and closed-shell compounds were typically 4% too high (65 crystals), and static ones under 20 were 4% off (85, mostly measured at room temperature)."}, "notes": ["The indices and the reflectance, at normal incidence, hold well below the gap and above the vibrations, and the polarisability is by Clausius and Mossotti's relation. A single permittivity is a mean over directions, and the single index and the reflectance follow from the mean electronic permittivity. The principal indices are listed lowest first, and the birefringence is their spread.", "Tensors have x along a and y in the plane of a and b, and a Born tensor is that of the atom at its site's listed position, with a row for each direction of the field. An element's sites are numbered in the structure's order.", "The listed frequencies are harmonic, at Γ and transverse, with each degenerate set given once. Stability away from Γ wasn't calculated.", "The static permittivity is for a cell that keeps its shape, so it leaves out any part from a piezoelectric strain.", "The values leave out spin–orbit coupling.", "The remaining notes are on the crystal's structure and ground state.", "The gap in r²SCAN is typically 20 to 30% too narrow, by our tests."], "values": {"static_permittivity": 9.35, "electronic_permittivity": 4.86, "ionic_permittivity": 4.5, "refractive_index": 2.2, "principal_refractive_indices": [2.198, 2.204, 2.211], "birefringence": 0.013, "reflectance_below_the_gap": 0.141, "electronic_polarisability_Å3_per_formula_unit": 19.1, "static_permittivity_tensor": [[9.12, 0, 0], [0, 9.07, 0], [0, 0, 9.87]], "electronic_permittivity_tensor": [[4.89, 0, 0], [0, 4.83, 0], [0, 0, 4.86]], "born_charges_e": [{"site": "Mg1", "mean": 1.93, "tensor": [[1.81, -0.36, 0], [0.42, 2.01, 0], [0, 0, 1.96]]}, {"site": "Mg2", "mean": 1.98, "tensor": [[1.91, 0.35, 0], [-0.4, 1.88, 0], [0, 0, 2.14]]}, {"site": "Mg3", "mean": 1.95, "tensor": [[2.08, -0.17, -0.1], [0.13, 1.98, -0.28], [-0.07, 0.25, 1.78]]}, {"site": "Hg", "mean": 2.38, "tensor": [[2.35, 0.15, -0.11], [-0.13, 2.34, 0.08], [-0.1, -0.12, 2.45]]}, {"site": "S1", "mean": -2.06, "tensor": [[-1.92, 0.01, 0.04], [-0.01, -2.15, -0.11], [0.04, -0.13, -2.1]]}, {"site": "S2", "mean": -2.19, "tensor": [[-2.23, 0.01, -0.14], [0.02, -2.16, -0.07], [-0.12, -0.04, -2.17]]}, {"site": "S3", "mean": -2.04, "tensor": [[-2.14, 0, -0.15], [0.02, -1.96, -0.04], [-0.09, -0.02, -2.01]]}], "infrared_active_frequencies_cm-1": [29, 31, 33, 44, 44, 45, 60, 69, 72, 78, 96, 100, 119, 124, 136, 146, 147, 159, 177, 181, 192, 218, 219, 225, 236, 240, 245, 260, 262, 270, 271, 276, 278, 309, 309, 318, 320, 327, 329, 332, 337, 338, 339, 341, 342, 343, 345, 346, 349, 351, 351, 379], "permittivity_that_each_adds": [0.06, 0.06, 0.01, 0.01, 0.06, 0.03, 0.51, 0.26, 0.2, 0.16, 0.09, 0.01, 0.0, 0.03, 0.05, 0.0, 0.01, 0.01, 0.1, 0.0, 0.14, 0.14, 0.11, 0.0, 0.21, 0.08, 0.23, 0.03, 0.0, 0.06, 0.02, 0.08, 0.01, 0.14, 0.16, 0.1, 0.12, 0.0, 0.04, 0.16, 0.01, 0.03, 0.11, 0.06, 0.2, 0.15, 0.04, 0.0, 0.02, 0.33, 0.04, 0.0], "other_optical_frequencies_cm-1": [35, 43, 55, 100, 115, 149, 201, 232, 244, 268, 277, 286, 324, 327, 341, 347, 371], "highest_polar_longitudinal_frequency_cm-1": 402}, "structure": {"cell": {"a": 8.116, "b": 24.353, "c": 11.504}, "sites": [["Mg", "8a", 0, 0, 0], ["Mg", "8a", 0, 0, 0.4986], ["Mg", "16b", 0.0015, 0.1657, 0.4978], ["Hg", "16b", 0.0004, 0.3312, 0.4989], ["S", "16b", 0, 0.2455, 0.3684], ["S", "16b", 0.0102, 0.0811, 0.875], ["S", "16b", 0.0092, 0.4173, 0.8775]], "relaxed_in": "r²SCAN", "starting_structure": "a calculated one from the Alexandria database"}, "ground_state": {"method": "r²SCAN", "program": "dft", "energy_above_hull_meV_per_atom": 34, "magnetic_order": "none"}, "notes_on_the_results": {"notes": ["Of the 4.50 that the ions add to the mean permittivity, 0.51 comes from the vibration at 60 cm⁻¹ (kinetic energy 36% Hg, 36% S and 29% Mg). The polar vibrations' mean frequency, weighted by what each adds and taken over inverse squares, is 100 cm⁻¹. That leaves out those under 31 cm⁻¹, which together add only 0.06.", "The lowest optical vibration's kinetic energy is 86% Hg and 11% S, and the highest one's 58% Mg and 42% S."]}, "run_times": {"this_property": ["r²SCAN DFPT Γ-point phonons, permittivity and Born charges with their ground state (24 atoms, 32 k-points, further k-points of its own for the field's response): 3.4 min on 16 vCPUs (AMD EPYC)."]}}